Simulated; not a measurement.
{"formula": "ZnC2O4", "space_group": "P2_1/c", "property": "point defect", "of": {"defect": "O vacancy", "site": ["O", "4e", 0.3574, 0.7099, 0.6351]}, "method": {"name": "HSE06 supercell at one k-point, with the atoms held where r²SCAN left them after a search in PBEsol, and corrected for its size", "program": "VASP 6.6.1, with our DFT code for the band gap and the permittivities, and pydefect 0.10.1 for the correction", "known_error": "Seven anion vacancies' levels were 0.5 eV from measured ones on average."}, "notes": ["Charges from +2 to −2 were calculated, in a supercell of 84 atoms whose images lie 10.2 Å apart. There, at one mean-value k-point, away from Γ, VASP relaxed twelve defect structures with PBEsol, and then, with r²SCAN, the best at each charge that the defect held. A relaxation stops, often at its first step in the second functional, once it is predicted to gain under 4 meV more in the first or 8 meV in the second, and that gain is counted. One that runs out of steps may have up to 50 meV left. The size correction (after Kumagai and Oba) uses a static permittivity of 7 to 24 by axis. Of two sites it is on the one that is lowest at a charge of 0, by 0.36 eV in PBEsol. Its other charges were started only there, and on another site its levels may differ.", "Each charge's spin was chosen at a k-point that splits degenerate levels, and in PBEsol unless another came close there, so a higher one may be the true one. Only the nearest neighbours are listed, so longer bonds may be left out.", "The remaining notes are on the crystal's structure and ground state.", "The gap in r²SCAN is typically 20 to 30% too narrow, by our tests."], "caution": "Some of these results are doubtful; see the notes after them.", "values": {"host_band_gap_eV": 5.18, "stable_charges": [2, 0, -1, -2], "further_charges_may_be_stable": true, "transition_levels": [{"charges": "+2/0", "above_valence_band_eV": 2.07, "below_conduction_band_eV": 3.11}, {"charges": "0/-1", "above_valence_band_eV": 4.21, "below_conduction_band_eV": 0.97}, {"charges": "-1/-2", "above_valence_band_eV": 4.59, "below_conduction_band_eV": 0.59}]}, "structure": {"cell": {"a": 5.331, "b": 5.118, "c": 6.132, "beta": 119.68}, "sites": [["Zn", "2a", 0, 0, 0], ["C", "4e", 0.4554, 0.1182, 0.9101], ["O", "4e", 0.2015, 0.2029, 0.8223], ["O", "4e", 0.3574, 0.7099, 0.6351]], "relaxed_in": "r²SCAN", "starting_structure": "a calculated one from the Materials Project"}, "ground_state": {"method": "r²SCAN", "program": "our DFT code", "energy_above_hull_meV_per_atom": 81, "magnetic_order": "none"}, "notes_on_the_results": {"notes": ["VASP then ran HSE06 on five of the defect's structures and on the perfect cell, with the atoms held. Those are the states that were stable in r²SCAN or might become so, and the hybrid hasn't tested any other charge. The valence-band top is the perfect cell's highest level, moved by r²SCAN's step from its k-point to the true top, and the gap of 5.2 eV is HSE06's by our DFT code.", "As the Fermi level rises through the gap, the defect's charge seems to go from +2 to 0, then −1, then −2. (+2/0) lies 2.07 eV above the valence-band top and 3.11 eV below the conduction-band bottom. It takes more than one electron at once (negative U), and there the charge +1 lies 0.26 eV higher. (0/−1) lies 4.21 eV above the valence-band top and 0.97 eV below the conduction-band bottom. (−1/−2) lies 4.59 eV above the valence-band top and 0.59 eV below the conduction-band bottom.", "Counting from the valence-band top, the study from r²SCAN's energies, in the same gap, has (+2/0) at 1.98 eV; (0/−1) at 4.05 eV; (−1/−2) at 4.46 eV.", "At a charge of 0, its nearest C (at first 1.25 Å away) moves about 0.2 Å inwards. At a charge of −1, with one unpaired electron and 45% of the atoms' spin on one C, its nearest C (at first 1.25 Å away) moves about 0.15 Å inwards. At a charge of −2, with two unpaired electrons and 56% of the atoms' spin on three C and one O, its nearest C (at first 1.25 Å away) moves about 0.15 Å inwards. At a charge of +2, one C atom nearby moves 1.0 Å, and then has 2 O at 1.19 to 1.41 Å.", "The study in r²SCAN has these doubts, which the hybrid hasn't tested. A separate search, for the crystal's doping limits, found this defect lower, with a formation energy at the valence-band top of 15.74 eV at a charge of −3, though perhaps on another site. So a stable charge or a level may be missing or wrong here.", "In the study in r²SCAN, the last electron at a charge of −1 and −2 is bound hardly more deeply, if at all, than one that traps itself in the perfect crystal, which gains 1.29 eV with its self-interaction avoided. So it may belong or pass to the host, and those charges may not be stable. HSE06 often makes so wide a gap too narrow, by a few tenths of an eV or, in the widest, by over 2 eV, so levels may lie further from one edge or both than is given, and one just inside the true gap may be missed."]}, "run_times": {"this_property": ["Our DFT code, r²SCAN single point (14 atoms, 72 k-points): 7 s on 4 vCPUs (AMD EPYC).", "Our DFT code, HSE06 single point with band energies (14 atoms, 36 k-points, bands at 1 k-point): 26 s on 16 vCPUs (AMD EPYC).", "Our DFT code, r²SCAN single point with band energies (14 atoms, 144 k-points, bands at 4 k-points): 10 s on 4 vCPUs (AMD EPYC).", "Our DFT code, r²SCAN DFPT Γ-point phonons, permittivity and Born charges with their ground state (14 atoms, 72 k-points, further k-points of its own for the field's response): 23 s on 16 vCPUs (AMD EPYC).", "pydefect, finite-size charge corrections, 17 runs: 2 to 5 s each on 4 vCPUs, summing to 63 s.", "Its runs, timed or not, include those on the perfect crystal, and the semilocal search for the defect's structures."]}}